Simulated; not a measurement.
{"material": "amorphous Y₀.₆Ti₀.₄O₁.₇ on SiGe", "family": "amorphous insulators on silicon, germanium and other cubic channels", "design": {"channel": "SiGe", "host": "Y", "guest": "Ti", "share": 0.4, "nitrogen": 0}, "what": "one periodic stack of amorphous Y₀.₆Ti₀.₄O₁.₇ and SiGe(001), with two interfaces", "formula": "Ti17Y26Ge44O89Si44", "method": "A stack is periodic, with two abrupt interfaces on SiGe(001), and has no native oxide, interlayer, hydrogen or fixed charge. The insulator has just enough extra anions to take the electrons of the faces' cut bonds. The channel is an unstrained, ordered cell of eight atoms, and not a random alloy. The insulator was melted and quenched between the faces by the learned potential PET-MAD, with every mass set to 25 u, under restraints that keep the channel whole, its back bonds free of anions, the anions apart and the film unpolarised. Then r²SCAN relaxed it for up to about eight steps at one k-point, with the channel's inner planes held, and lined up the two sides by the potentials at their atoms. The insulator's edges are medians over 6 cells of the glass alone, which PET-MAD quenched and r²SCAN relaxed. They are from PBE0 with 1/ε∞ of exact exchange, in one snapshot of PET-MAD's zero-point and 300 K vibrations. The channel's edges are HSE06's at r²SCAN's lattice, with the valence edge raised as spin–orbit coupling raises r²SCAN's. The code is our DFT code, but for the channel's lattice and spin–orbit shift and the glass's ε∞, which are VASP's.", "check_against_measurements": {"summary": "This method failed its check, against internal photoemission from one group on 12 channels and photoemission from seven groups on silicon. Between channels, a change in the insulator's conduction edge over the channel's valence edge was 0.68 eV off (root mean square), where 0.5 was allowed and predicting no change gives 0.70. A change of insulator was 0.69 eV off for electrons, against 0.64, and 0.87 for holes, against 0.92. Without silica, both were about twice as far off as predicting no change. Against internal photoemission, the conduction edges of insulators other than silica lay 0.5 eV too low on silicon, on average, and 0.5 eV too high on germanium. Barriers for holes were 0.7 eV too high on average, and Al₂O₃'s and HfO₂'s on silicon 0.9 to 2.3 eV too high. Nine of the alloy channels weren't compared, SiGe among them. The channel's gap, which the barrier for electrons subtracts, is unchecked, as are the density, the permittivity and the bonds.", "properties": {}}, "caveats": ["The potential feels no long-range field, and it sets where the ions near the interface end up, and so the interface's dipole. Melting eight pairs again in r²SCAN moved their mean barriers by up to 0.7 eV, and the standard errors leave that out.", "A stack has a gap if r²SCAN gives it over 0.3 eV at its one k-point. The others are averaged in, and the mean is unsound if they are the majority.", "By our own rule, a cell is partly crystallised if its cations' strongest Bragg peak is over half a perfect crystal's. Glassy ones have 0.15 to 0.4 of it, and some lie between.", "The hybrid's gaps of these glasses can miss those of real films by about 2 eV either way. Silica's is 9.9 eV against a measured 8.9 (Afanas'ev and Stesmans, 2000)."], "this_stack": {"electron_barrier_ev": 1.243, "hole_barrier_ev": 3.351, "r2scan_gap_at_one_k_point_ev": 0.908}, "mean_of_all_stacks": {"electron_barrier_ev": 1.374, "hole_barrier_ev": 3.218, "percent_with_a_gap": 100.0}, "partly_crystallised": false, "strongest_bragg_peak_of_the_cations": 0.203, "mean_atom_of_the_channel_faces": {"bonds_to_insulator_anions": 2.062, "bonds_to_insulator_cations": 0.0, "bonds_along_the_face": 0.0, "share_with_under_four_bonds": 0.0}, "largest_force_left_ev_angstrom": 0.075, "quench_ps": 13.8, "structure_from_learned_potential": {"lattice_angstrom": [[11.106, 0.0, 0.0], [0.0, 11.106, 0.0], [0.0, 0.0, 31.064]], "sites_fractional": [["Si", 0.9771, 0.989, 0.4525], ["Ge", 0.2694, 0.281, 0.4458], ["Si", 0.9747, 0.4764, 0.4735], ["Ge", 0.2686, 0.7704, 0.4409], ["Si", 0.4759, 0.9804, 0.4449], ["Ge", 0.7771, 0.2692, 0.4514], ["Si", 0.4914, 0.4781, 0.45], ["Ge", 0.7635, 0.7861, 0.4468], ["Si", 0.1139, 0.3958, 0.4073], ["Ge", 0.3786, 0.1305, 0.4022], ["Si", 0.1181, 0.8871, 0.4042], ["Ge", 0.3892, 0.6217, 0.4025], ["Si", 0.6295, 0.3775, 0.4046], ["Ge", 0.8816, 0.1233, 0.4034], ["Si", 0.6202, 0.8841, 0.3999], ["Ge", 0.8914, 0.6206, 0.4115], ["Si", 0.0082, 0.2553, 0.3603], ["Ge", 0.2452, 0.0056, 0.358], ["Si", 0.0041, 0.7492, 0.3605], ["Ge", 0.2479, 0.503, 0.3591], ["Si", 0.5096, 0.2516, 0.3585], ["Ge", 0.7486, 0.0069, 0.3572], ["Si", 0.5065, 0.7494, 0.3572], ["Ge", 0.7537, 0.5086, 0.3608], ["Si", 0.1223, 0.125, 0.3128], ["Ge", 0.3778, 0.375, 0.3128], ["Si", 0.1223, 0.625, 0.3128], ["Ge", 0.3778, 0.875, 0.3128], ["Si", 0.6223, 0.125, 0.3128], ["Ge", 0.8778, 0.375, 0.3128], ["Si", 0.6223, 0.625, 0.3128], ["Ge", 0.8778, 0.875, 0.3128], ["Si", 0.0027, 0.0, 0.2681], ["Ge", 0.2472, 0.25, 0.2681], ["Si", 0.0027, 0.5, 0.2681], ["Ge", 0.2472, 0.75, 0.2681], ["Si", 0.5027, 0.0, 0.2681], ["Ge", 0.7472, 0.25, 0.2681], ["Si", 0.5027, 0.5, 0.2681], ["Ge", 0.7472, 0.75, 0.2681], ["Si", 0.1223, 0.375, 0.2235], ["Ge", 0.3778, 0.125, 0.2235], ["Si", 0.1223, 0.875, 0.2235], ["Ge", 0.3778, 0.625, 0.2235], ["Si", 0.6223, 0.375, 0.2235], ["Ge", 0.8778, 0.125, 0.2235], ["Si", 0.6223, 0.875, 0.2235], ["Ge", 0.8778, 0.625, 0.2235], ["Si", 0.0027, 0.25, 0.1788], ["Ge", 0.2472, 0.0, 0.1788], ["Si", 0.0027, 0.75, 0.1788], ["Ge", 0.2472, 0.5, 0.1788], ["Si", 0.5027, 0.25, 0.1788], ["Ge", 0.7472, 0.0, 0.1788], ["Si", 0.5027, 0.75, 0.1788], ["Ge", 0.7472, 0.5, 0.1788], ["Si", 0.1223, 0.125, 0.1341], ["Ge", 0.3778, 0.375, 0.1341], ["Si", 0.1223, 0.625, 0.1341], ["Ge", 0.3778, 0.875, 0.1341], ["Si", 0.6223, 0.125, 0.1341], ["Ge", 0.8778, 0.375, 0.1341], ["Si", 0.6223, 0.625, 0.1341], ["Ge", 0.8778, 0.875, 0.1341], ["Si", 0.0034, 0.001, 0.0872], ["Ge", 0.2446, 0.2532, 0.0883], ["Si", 0.01, 0.4944, 0.0921], ["Ge", 0.2541, 0.7442, 0.0878], ["Si", 0.5032, 0.0017, 0.0913], ["Ge", 0.7551, 0.2412, 0.088], ["Si", 0.5024, 0.5022, 0.0872], ["Ge", 0.747, 0.7495, 0.089], ["Si", 0.1204, 0.3786, 0.0422], ["Ge", 0.3888, 0.1361, 0.0475], ["Si", 0.1269, 0.8723, 0.0456], ["Ge", 0.3855, 0.627, 0.0372], ["Si", 0.6291, 0.373, 0.0471], ["Ge", 0.8883, 0.1239, 0.0372], ["Si", 0.6185, 0.8785, 0.0462], ["Ge", 0.8959, 0.6274, 0.0513], ["Si", 0.9903, 0.2766, 0.9923], ["Ge", 0.2754, 0.9904, 0.0066], ["Si", 0.0185, 0.7351, 0.0026], ["Ge", 0.2244, 0.5218, 0.9941], ["Si", 0.5248, 0.2416, 0.0005], ["Ge", 0.7233, 0.0153, 0.9976], ["Si", 0.4956, 0.7786, 0.995], ["Ge", 0.7859, 0.4821, 0.0103], ["O", 0.386, 0.0929, 0.8038], ["O", 0.5711, 0.2392, 0.5768], ["O", 0.9792, 0.5922, 0.7376], ["O", 0.919, 0.5046, 0.6375], ["Y", 0.6984, 0.6044, 0.5309], ["O", 0.7197, 0.2575, 0.5057], ["Ti", 0.2131, 0.3516, 0.7166], ["O", 0.4686, 0.5555, 0.6504], ["O", 0.8304, 0.9013, 0.6525], ["O", 0.9334, 0.6725, 0.8953], ["Ti", 0.889, 0.9866, 0.8301], ["O", 0.6215, 0.1403, 0.9869], ["Y", 0.2491, 0.5756, 0.5296], ["O", 0.9225, 0.3369, 0.4683], ["O", 0.3253, 0.7126, 0.9218], ["O", 0.1136, 0.6387, 0.9814], ["O", 0.6743, 0.7732, 0.4955], ["O", 0.2541, 0.0433, 0.9529], ["Y", 0.625, 0.4366, 0.923], ["Ti", 0.9891, 0.4841, 0.694], ["O", 0.7954, 0.1531, 0.6978], ["O", 0.1407, 0.6364, 0.842], ["O", 0.0206, 0.0688, 0.4926], ["O", 0.2464, 0.2175, 0.4989], ["O", 0.2496, 0.4481, 0.9436], ["O", 0.591, 0.164, 0.874], ["O", 0.7731, 0.3742, 0.8782], ["O", 0.7293, 0.5554, 0.9647], ["Ti", 0.8684, 0.525, 0.8699], ["O", 0.0223, 0.0545, 0.8565], ["Y", 0.4336, 0.9385, 0.648], ["O", 0.8855, 0.5462, 0.8138], ["Ti", 0.4381, 0.6496, 0.5963], ["O", 0.5909, 0.0649, 0.6529], ["O", 0.5906, 0.5366, 0.7238], ["Y", 0.2659, 0.2434, 0.9345], ["O", 0.2521, 0.0281, 0.646], ["O", 0.4376, 0.7087, 0.735], ["O", 0.1337, 0.6247, 0.5846], ["O", 0.6226, 0.5537, 0.8074], ["O", 0.3769, 0.729, 0.5491], ["Y", 0.6651, 0.2754, 0.8271], ["O", 0.9145, 0.3332, 0.5602], ["O", 0.0437, 0.3534, 0.7267], ["O", 0.1053, 0.8234, 0.6969], ["O", 0.4737, 0.3289, 0.805], ["O", 0.787, 0.761, 0.7424], ["Y", 0.9216, 0.0835, 0.6449], ["O", 0.1944, 0.6938, 0.4814], ["Ti", 0.7393, 0.7911, 0.6183], ["Ti", 0.2163, 0.176, 0.6271], ["Ti", 0.7575, 0.2945, 0.562], ["O", 0.3874, 0.8731, 0.4655], ["O", 0.5591, 0.5323, 0.4909], ["Ti", 0.569, 0.643, 0.8521], ["O", 0.812, 0.4344, 0.7002], ["O", 0.8767, 0.5496, 0.5047], ["Y", 0.9614, 0.2445, 0.8712], ["O", 0.0071, 0.4385, 0.8749], ["Ti", 0.3029, 0.8669, 0.9219], ["O", 0.029, 0.2812, 0.8086], ["Y", 0.9288, 0.1899, 0.7569], ["Y", 0.1755, 0.691, 0.6498], ["Y", 0.2969, 0.5568, 0.8808], ["Ti", 0.3257, 0.2689, 0.8142], ["Y", 0.4426, 0.5199, 0.7734], ["O", 0.5808, 0.9807, 0.7656], ["O", 0.825, 0.1462, 0.8263], ["Ti", 0.695, 0.2823, 0.7088], ["O", 0.0844, 0.4554, 0.5106], ["Y", 0.978, 0.794, 0.7521], ["O", 0.3919, 0.4981, 0.5756], ["Ti", 0.5369, 0.6601, 0.6899], ["Y", 0.6006, 0.9807, 0.8843], ["Y", 0.7712, 0.7584, 0.9308], ["Y", 0.5249, 0.8601, 0.533], ["Y", 0.453, 0.3633, 0.6242], ["O", 0.2601, 0.2018, 0.8675], ["O", 0.5894, 0.8218, 0.6733], ["O", 0.7143, 0.9537, 0.9458], ["O", 0.4898, 0.5194, 0.8875], ["Y", 0.2152, 0.0124, 0.8432], ["O", 0.57, 0.806, 0.8427], ["O", 0.3191, 0.2294, 0.5868], ["O", 0.5255, 0.0378, 0.4901], ["O", 0.3888, 0.9975, 0.7156], ["O", 0.0487, 0.1155, 0.6973], ["O", 0.6383, 0.3569, 0.6563], ["Ti", 0.0531, 0.7512, 0.8661], ["O", 0.4638, 0.3037, 0.9587], ["O", 0.8327, 0.7023, 0.5838], ["O", 0.4024, 0.6517, 0.8238], ["O", 0.3859, 0.9386, 0.8797], ["O", 0.8744, 0.8926, 0.4665], ["O", 0.2645, 0.4763, 0.745], ["O", 0.2603, 0.2356, 0.7567], ["O", 0.3569, 0.7552, 0.6368], ["O", 0.2862, 0.2954, 0.6656], ["O", 0.9213, 0.8002, 0.9733], ["O", 0.8779, 0.3681, 0.9825], ["Y", 0.4297, 0.176, 0.5314], ["O", 0.551, 0.2227, 0.7277], ["Ti", 0.7492, 0.4873, 0.6453], ["O", 0.7589, 0.3112, 0.7634], ["Y", 0.0775, 0.4681, 0.8026], ["O", 0.7838, 0.1562, 0.5968], ["O", 0.4686, 0.0165, 0.5768], ["O", 0.7076, 0.639, 0.6571], ["O", 0.7878, 0.916, 0.8667], ["O", 0.5735, 0.7526, 0.9533], ["Y", 0.9636, 0.5385, 0.5707], ["Ti", 0.4704, 0.0941, 0.753], ["Ti", 0.6275, 0.0782, 0.599], ["O", 0.9849, 0.8291, 0.8216], ["O", 0.2617, 0.4166, 0.8288], ["O", 0.2273, 0.9088, 0.7836], ["O", 0.3833, 0.8761, 0.983], ["O", 0.8976, 0.9844, 0.7649], ["O", 0.7094, 0.6091, 0.8855], ["O", 0.0601, 0.2393, 0.9483], ["Y", 0.4219, 0.832, 0.7908], ["O", 0.155, 0.865, 0.8922], ["O", 0.5897, 0.7041, 0.5828], ["Y", 0.0588, 0.2298, 0.5268], ["O", 0.6783, 0.9197, 0.5834], ["Y", 0.1902, 0.992, 0.7178], ["O", 0.386, 0.3852, 0.4693], ["Y", 0.7192, 0.9294, 0.7159], ["Y", 0.7653, 0.5675, 0.7563], ["O", 0.7242, 0.4551, 0.5831], ["O", 0.1392, 0.5101, 0.6733], ["O", 0.0705, 0.1656, 0.5996]]}, "structure_after_r2scan": {"lattice_angstrom": [[11.106, 0.0, 0.0], [0.0, 11.106, 0.0], [0.0, 0.0, 31.064]], "sites_fractional": [["Si", 0.9712, 0.9878, 0.4505], ["Ge", 0.2633, 0.2807, 0.4447], ["Si", 0.9642, 0.4765, 0.4698], ["Ge", 0.262, 0.7656, 0.4396], ["Si", 0.4703, 0.9773, 0.4437], ["Ge", 0.7675, 0.2672, 0.4489], ["Si", 0.4824, 0.48, 0.4474], ["Ge", 0.7567, 0.7864, 0.4462], ["Si", 0.1086, 0.3923, 0.407], ["Ge", 0.3747, 0.1302, 0.4024], ["Si", 0.1147, 0.8846, 0.4042], ["Ge", 0.3843, 0.6232, 0.4005], ["Si", 0.6223, 0.3758, 0.4038], ["Ge", 0.8754, 0.1232, 0.4024], ["Si", 0.6167, 0.8828, 0.3994], ["Ge", 0.882, 0.6223, 0.4124], ["Si", 0.0051, 0.2536, 0.3594], ["Ge", 0.2429, 0.0027, 0.3579], ["Si", 0.0005, 0.7471, 0.3605], ["Ge", 0.2447, 0.4988, 0.3584], ["Si", 0.5064, 0.2488, 0.3578], ["Ge", 0.7461, 0.004, 0.3563], ["Si", 0.5047, 0.7491, 0.3562], ["Ge", 0.751, 0.5062, 0.3605], ["Si", 0.1223, 0.125, 0.3128], ["Ge", 0.3778, 0.375, 0.3128], ["Si", 0.1223, 0.625, 0.3128], ["Ge", 0.3778, 0.875, 0.3128], ["Si", 0.6223, 0.125, 0.3128], ["Ge", 0.8778, 0.375, 0.3128], ["Si", 0.6223, 0.625, 0.3128], ["Ge", 0.8778, 0.875, 0.3128], ["Si", 0.0027, 0.0, 0.2681], ["Ge", 0.2472, 0.25, 0.2681], ["Si", 0.0027, 0.5, 0.2681], ["Ge", 0.2472, 0.75, 0.2681], ["Si", 0.5027, 0.0, 0.2681], ["Ge", 0.7472, 0.25, 0.2681], ["Si", 0.5027, 0.5, 0.2681], ["Ge", 0.7472, 0.75, 0.2681], ["Si", 0.1223, 0.375, 0.2235], ["Ge", 0.3778, 0.125, 0.2235], ["Si", 0.1223, 0.875, 0.2235], ["Ge", 0.3778, 0.625, 0.2235], ["Si", 0.6223, 0.375, 0.2235], ["Ge", 0.8778, 0.125, 0.2235], ["Si", 0.6223, 0.875, 0.2235], ["Ge", 0.8778, 0.625, 0.2235], ["Si", 0.0027, 0.25, 0.1788], ["Ge", 0.2472, 0.0, 0.1788], ["Si", 0.0027, 0.75, 0.1788], ["Ge", 0.2472, 0.5, 0.1788], ["Si", 0.5027, 0.25, 0.1788], ["Ge", 0.7472, 0.0, 0.1788], ["Si", 0.5027, 0.75, 0.1788], ["Ge", 0.7472, 0.5, 0.1788], ["Si", 0.1223, 0.125, 0.1341], ["Ge", 0.3778, 0.375, 0.1341], ["Si", 0.1223, 0.625, 0.1341], ["Ge", 0.3778, 0.875, 0.1341], ["Si", 0.6223, 0.125, 0.1341], ["Ge", 0.8778, 0.375, 0.1341], ["Si", 0.6223, 0.625, 0.1341], ["Ge", 0.8778, 0.875, 0.1341], ["Si", 0.0027, 0.0003, 0.0868], ["Ge", 0.2445, 0.252, 0.0882], ["Si", 0.0075, 0.4955, 0.0919], ["Ge", 0.2547, 0.7434, 0.0871], ["Si", 0.5021, 0.001, 0.0906], ["Ge", 0.7542, 0.2408, 0.0879], ["Si", 0.5016, 0.5014, 0.0868], ["Ge", 0.7454, 0.7504, 0.0891], ["Si", 0.1159, 0.3744, 0.0423], ["Ge", 0.3844, 0.1321, 0.0456], ["Si", 0.1235, 0.8686, 0.0444], ["Ge", 0.384, 0.623, 0.0352], ["Si", 0.6253, 0.3692, 0.0461], ["Ge", 0.8839, 0.1215, 0.0365], ["Si", 0.6147, 0.8753, 0.0448], ["Ge", 0.8907, 0.6262, 0.0506], ["Si", 0.9836, 0.2752, 0.9924], ["Ge", 0.2706, 0.9853, 0.0048], ["Si", 0.0168, 0.7284, 0.0013], ["Ge", 0.2198, 0.5142, 0.9945], ["Si", 0.522, 0.2354, 0.9991], ["Ge", 0.7196, 0.0119, 0.9974], ["Si", 0.4902, 0.7778, 0.9929], ["Ge", 0.7814, 0.4797, 0.0097], ["O", 0.3644, 0.0862, 0.8004], ["O", 0.5574, 0.229, 0.5746], ["O", 0.96, 0.5783, 0.7333], ["O", 0.9031, 0.4916, 0.635], ["Y", 0.6892, 0.5984, 0.5295], ["O", 0.7101, 0.2494, 0.5034], ["Ti", 0.1966, 0.3528, 0.7143], ["O", 0.4382, 0.5505, 0.6515], ["O", 0.8133, 0.8896, 0.6527], ["O", 0.9213, 0.6582, 0.8922], ["Ti", 0.8713, 0.9703, 0.8277], ["O", 0.6193, 0.136, 0.9832], ["Y", 0.2418, 0.5615, 0.5264], ["O", 0.9096, 0.3368, 0.4655], ["O", 0.3132, 0.7052, 0.9209], ["O", 0.1117, 0.6314, 0.9805], ["O", 0.6675, 0.7694, 0.4947], ["O", 0.2443, 0.0344, 0.9505], ["Y", 0.6154, 0.4327, 0.9249], ["Ti", 0.9689, 0.4655, 0.6917], ["O", 0.7805, 0.1457, 0.6963], ["O", 0.1273, 0.6238, 0.8408], ["O", 0.015, 0.0681, 0.4908], ["O", 0.2386, 0.2206, 0.4983], ["O", 0.2428, 0.4397, 0.9436], ["O", 0.5744, 0.1344, 0.8695], ["O", 0.7566, 0.3602, 0.8775], ["O", 0.7216, 0.5555, 0.9645], ["Ti", 0.8551, 0.5103, 0.8682], ["O", 0.0057, 0.0402, 0.8526], ["Y", 0.4176, 0.9295, 0.6451], ["O", 0.8731, 0.5296, 0.8118], ["Ti", 0.4238, 0.643, 0.5939], ["O", 0.5753, 0.0554, 0.6507], ["O", 0.5725, 0.5156, 0.7226], ["Y", 0.2555, 0.2356, 0.9341], ["O", 0.2348, 0.0182, 0.6438], ["O", 0.4299, 0.6987, 0.7357], ["O", 0.1284, 0.6067, 0.5842], ["O", 0.6071, 0.544, 0.8062], ["O", 0.3679, 0.7166, 0.5455], ["Y", 0.6485, 0.2574, 0.8272], ["O", 0.9007, 0.327, 0.5583], ["O", 0.0269, 0.3389, 0.7259], ["O", 0.0933, 0.8004, 0.6954], ["O", 0.4621, 0.3195, 0.8049], ["O", 0.7656, 0.7406, 0.7397], ["Y", 0.9063, 0.0721, 0.6446], ["O", 0.1896, 0.6863, 0.4801], ["Ti", 0.7208, 0.7812, 0.618], ["Ti", 0.2026, 0.1682, 0.6266], ["Ti", 0.7443, 0.2841, 0.5597], ["O", 0.382, 0.8684, 0.4634], ["O", 0.5508, 0.5312, 0.4887], ["Ti", 0.5575, 0.6302, 0.8521], ["O", 0.7969, 0.4166, 0.6973], ["O", 0.8663, 0.546, 0.5036], ["Y", 0.9458, 0.2293, 0.8705], ["O", 0.9928, 0.4235, 0.8734], ["Ti", 0.2863, 0.8581, 0.9197], ["O", 0.0121, 0.2671, 0.8079], ["Y", 0.9113, 0.176, 0.7562], ["Y", 0.1704, 0.6654, 0.6504], ["Y", 0.2845, 0.5473, 0.8812], ["Ti", 0.313, 0.2603, 0.8136], ["Y", 0.4245, 0.5081, 0.7741], ["O", 0.5584, 0.9595, 0.7643], ["O", 0.8097, 0.1316, 0.8237], ["Ti", 0.6779, 0.2716, 0.7079], ["O", 0.0721, 0.4515, 0.5083], ["Y", 0.9568, 0.7767, 0.7488], ["O", 0.3844, 0.4888, 0.5741], ["Ti", 0.5231, 0.6448, 0.6902], ["Y", 0.5895, 0.9579, 0.8874], ["Y", 0.7676, 0.7483, 0.9309], ["Y", 0.5138, 0.8511, 0.5308], ["Y", 0.4369, 0.354, 0.623], ["O", 0.2444, 0.193, 0.8667], ["O", 0.5742, 0.8083, 0.6702], ["O", 0.7216, 0.9483, 0.9455], ["O", 0.4781, 0.5095, 0.888], ["Y", 0.2005, 0.0042, 0.8412], ["O", 0.5583, 0.7931, 0.8431], ["O", 0.3057, 0.2205, 0.5861], ["O", 0.5185, 0.0307, 0.4898], ["O", 0.3712, 0.991, 0.7119], ["O", 0.0282, 0.0923, 0.6991], ["O", 0.6204, 0.3454, 0.6549], ["Ti", 0.0391, 0.7396, 0.8634], ["O", 0.4605, 0.2967, 0.9568], ["O", 0.8176, 0.6926, 0.5841], ["O", 0.3889, 0.6401, 0.8246], ["O", 0.3675, 0.9225, 0.8753], ["O", 0.8697, 0.8906, 0.4652], ["O", 0.2446, 0.4813, 0.7426], ["O", 0.2413, 0.2461, 0.7581], ["O", 0.3374, 0.7515, 0.6315], ["O", 0.2754, 0.2834, 0.6659], ["O", 0.9248, 0.7892, 0.9688], ["O", 0.8733, 0.3682, 0.9808], ["Y", 0.4157, 0.1637, 0.5307], ["O", 0.5368, 0.2058, 0.7272], ["Ti", 0.7336, 0.4734, 0.6423], ["O", 0.741, 0.3036, 0.7627], ["Y", 0.0664, 0.4523, 0.8017], ["O", 0.7706, 0.1458, 0.5948], ["O", 0.4542, 0.0054, 0.575], ["O", 0.6877, 0.6222, 0.6554], ["O", 0.7752, 0.898, 0.8653], ["O", 0.5644, 0.7585, 0.9492], ["Y", 0.9542, 0.5313, 0.5686], ["Ti", 0.454, 0.0785, 0.7513], ["Ti", 0.6142, 0.0689, 0.5971], ["O", 0.9693, 0.8134, 0.818], ["O", 0.2523, 0.4113, 0.8275], ["O", 0.215, 0.8977, 0.7821], ["O", 0.3761, 0.8715, 0.9802], ["O", 0.8712, 0.9662, 0.7629], ["O", 0.6985, 0.5969, 0.8845], ["O", 0.0509, 0.2335, 0.9481], ["Y", 0.4078, 0.8191, 0.7934], ["O", 0.139, 0.8554, 0.8896], ["O", 0.576, 0.6977, 0.5815], ["Y", 0.0488, 0.2285, 0.5252], ["O", 0.6655, 0.9107, 0.5821], ["Y", 0.1744, 0.9704, 0.7154], ["O", 0.3691, 0.3967, 0.4666], ["Y", 0.7009, 0.9121, 0.7157], ["Y", 0.7489, 0.5455, 0.7553], ["O", 0.7069, 0.4441, 0.5811], ["O", 0.1225, 0.4816, 0.6704], ["O", 0.0553, 0.1632, 0.6006]]}, "definitions": "The barrier for holes is the channel's valence edge less the insulator's, and that for electrons is the insulator's conduction edge less the channel's. By our own rule, the glass's valence edge passes over one filled level for every 20 anions, which in oxides usually puts it 0.2 to 0.7 eV under the highest, and with nitrogen can put it further. Its conduction edge passes over up to as many empty levels that are spread over fewer than ten atoms.", "run_times": ["r²SCAN and HSE06 on the channel's crystal in our DFT code (8 atoms): 40 s on 16 vCPUs (AMD EPYC).", "melt, quench and vibrations of the glass with PET-MAD, 6 runs (100 atoms): 2,021 to 2,573 s each on 4 vCPUs (AMD EPYC).", "r²SCAN relaxation of the glass in our DFT code, 6 runs (100 atoms): 117 to 569 s each on 16 vCPUs (AMD EPYC, Intel Xeon).", "levels of the glass in our DFT code, once with HSE06 and twice with dielectric-dependent PBE0, 6 runs (100 atoms): 233 to 410 s each on 16 vCPUs (AMD EPYC, Intel Xeon).", "melt and quench of the insulator on the channel with PET-MAD, 10 runs (220 atoms): 956 to 1,367 s each on 16 vCPUs (AMD EPYC).", "r²SCAN relaxation of the stack in our DFT code, 10 runs (220 atoms): 163 to 294 s each on 16 vCPUs (AMD EPYC, Intel Xeon)."]}